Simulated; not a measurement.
{"formula": "CaMg3Cu2", "space_group": "P6/mmm", "property": "orbital make-up of the electronic states", "method": {"name": "r²SCAN, with Löwdin's projections of the states", "program": "our DFT code", "known_error": "In our tests on 61 crystals, our DFT code and VASP agreed within 0.05 eV on a centre and 1 point on a share nine times in ten, but another choice of orbitals often changes a share by 10 to 60% of itself, and typically moves a centre by 0.1 eV, or by 0.3 for an early metal's d and 0.7 for a metal's p."}, "notes": ["Our DFT code projects the states on free atoms' orbitals, made orthogonal by Löwdin's method, and our own script averages over energy, so counts and shares are approximate.", "A shell's centre is the mean energy of the middle 80% of its filled states, over all its element's atoms, and its marks are the means around their 10% and 90% points. Its count includes its share of the bonds, so a formally empty shell has one too.", "Energies are from the Fermi level, and states are counted down to −12 eV. A shell may have gaps between its marks, so its centre is a mean and needn't be a level. Weight in a distant band can pull a mark far out, and the centre too.", "Densities of states are of both spins, and are converged to about 5%, except beside narrow peaks and in dips. Those at the Fermi level are averaged over about 0.1 eV, so beside a steep edge they take in its tail.", "The empty d shell of Ca is projected on for the shares, and not for the counts.", "The d shell of Ca is wide enough to take in part of the neighbours' states, so its weight at the Fermi level can be too high."], "caution": "Some of these results are doubtful; see the notes after them.", "values": {"filled_shells": {"Cu 3d": {"electrons_per_atom": 9.9, "centre_eV": -2.98, "lower_mark_eV": -3.4, "upper_mark_eV": -2.5}}, "states_at_the_fermi_level_per_eV_per_atom": 0.4, "mean_states_per_eV_per_atom_in_ranges_from_the_fermi_level": {"−1.5 to 0 eV": 0.4, "−0.3 to 0 eV": 0.46, "0 to 0.3 eV": 0.41, "0 to 1.5 eV": 0.42}, "shares_at_the_fermi_level_percent": {"Ca 3d": 22, "Cu 3d": 4, "the rest": 74}, "states_at_the_fermi_level_per_eV_per_atom_of_its_element": {"Ca 3d": 0.54, "Cu 3d": 0.049}}, "structure": {"cell": {"a": 5.844, "c": 4.218}, "sites": [["Ca", "1a", 0, 0, 0], ["Mg", "3g", 0.5, 0, 0.5], ["Cu", "2c", "1/3", "2/3", 0]], "relaxed_in": "r²SCAN", "starting_structure": "a calculated one from the Alexandria database"}, "ground_state": {"method": "r²SCAN", "program": "our DFT code", "energy_above_hull_meV_per_atom": 94, "magnetic_order": "none"}, "notes_on_the_results": {"notes": ["Within 1.5 eV of the Fermi level the density of states, per eV and atom and averaged over about 0.1 eV, is highest (0.52) at +0.55 eV. Within 1.5 eV of the Fermi level it is lowest (0.30) at the lower end of that range.", "The rest of the states lies in shells that aren't named, such as most elements' outer s, or in no orbital, as between the atoms. At the Fermi level it is so large that the named shells are a poor description. Most metals' empty p shells aren't projected on, so their neighbours' counts and shares take in part of that weight."]}, "run_times": {"this_property": ["Our DFT code, r²SCAN single point with density of states, 2 runs (6 atoms, 441 k-points, 2,704-point k-mesh for the density of states): 32 to 45 s each on 4 vCPUs (Intel Xeon).", "Of these, the runs added for the analysis of the shells (methods run: r²SCAN) used 2.1 vCPU-minutes.", "Of these, the runs added for the analysis of the Fermi level (methods run: r²SCAN) used 3.0 vCPU-minutes.", "A calculation may also rest on runs that weren't added for it."]}}